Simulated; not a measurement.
{"material": "amorphous Ge₃₆Si₁₄Se₅₀", "nominal_atomic_percent": {"Ge": 36.0, "Se": 50.0, "Si": 14.0}, "how_its_cells_were_made": "A learned potential (a NEP) cooled 6 melts of about 100 atoms (starting temperature 1200 K) at 0.7 K/ps, under 0.3 GPa, and another, PET-MAD, annealed them. VASP, in r²SCAN+rVV10 without spin, then relaxed each glass's atoms and volume at 0 K. The melts were cooled under a load, which was chosen to bring six trial glasses near their measured densities. So fast a quench leaves more disorder than a real glass has, and the composition may really crystallise or unmix.", "cell": "Number 6 of 6. One cell's values scatter about the glass's.", "atoms_in_the_cell": {"Ge": 36, "Se": 50, "Si": 14}, "structure": {"method": "A learned potential's quench, last relaxed in r²SCAN+rVV10 by our DFT code.", "cubic_cell_side_angstrom": 13.902, "positions_angstrom": {"Ge": [[4.51, 4.0, 8.38], [4.58, 10.27, 10.76], [4.6, 2.65, 3.15], [9.26, 4.77, 9.09], [5.32, 11.72, 8.8], [1.64, 9.53, 8.9], [6.3, 2.23, 7.42], [12.48, 12.68, 2.29], [3.35, 8.2, 10.11], [7.38, 6.65, 9.77], [4.03, 7.21, 13.5], [1.18, 6.84, 3.4], [7.51, 12.7, 0.63], [8.33, 3.42, 4.77], [7.04, 5.22, 3.64], [9.06, 9.45, 3.1], [7.37, 13.46, 4.51], [1.15, 4.36, 3.04], [10.72, 4.22, 4.25], [7.85, 0.77, 8.91], [13.15, 6.06, 9.24], [0.38, 12.4, 5.69], [2.41, 2.68, 4.48], [12.61, 3.82, 2.59], [6.38, 1.8, 4.85], [5.06, 6.22, 4.97], [9.67, 9.56, 12.52], [1.4, 4.05, 11.0], [4.87, 6.24, 9.58], [1.42, 0.66, 2.94], [6.2, 10.16, 2.99], [1.21, 11.29, 10.65], [3.81, 9.27, 3.34], [7.63, 8.24, 11.64], [2.88, 0.76, 10.57], [13.37, 8.38, 1.92]], "Se": [[3.82, 1.31, 1.24], [13.25, 8.96, 8.46], [5.62, 9.15, 12.74], [8.72, 12.91, 6.44], [13.47, 10.36, 12.1], [10.76, 2.42, 7.56], [12.85, 3.51, 10.32], [10.36, 11.67, 3.58], [4.73, 3.44, 12.3], [11.78, 5.59, 1.13], [11.03, 6.22, 7.61], [0.99, 13.09, 0.84], [2.12, 7.56, 12.02], [7.26, 10.17, 8.48], [1.87, 4.78, 0.71], [11.25, 13.37, 13.24], [10.05, 13.53, 9.62], [12.98, 2.11, 0.96], [2.36, 2.86, 8.98], [1.84, 0.18, 6.95], [8.1, 11.68, 12.35], [3.71, 6.86, 2.96], [11.55, 8.11, 3.74], [12.41, 12.61, 7.44], [8.67, 8.99, 5.51], [5.82, 4.27, 1.85], [13.8, 3.87, 6.64], [10.32, 9.9, 10.16], [2.49, 10.66, 6.95], [8.35, 6.72, 2.28], [3.07, 11.74, 12.03], [7.68, 4.36, 7.02], [6.79, 0.98, 13.86], [3.71, 4.52, 6.01], [9.92, 3.05, 13.14], [2.6, 9.7, 1.28], [2.82, 12.65, 3.83], [1.54, 1.9, 12.48], [13.68, 10.57, 3.31], [12.16, 6.89, 11.35], [7.61, 2.7, 10.5], [7.48, 5.85, 12.31], [9.73, 1.26, 2.48], [5.45, 11.89, 1.43], [0.43, 13.64, 10.41], [6.11, 13.58, 10.15], [13.17, 0.31, 4.17], [1.16, 7.39, 5.76], [5.88, 11.58, 5.09], [4.93, 8.15, 6.37]], "Si": [[13.87, 0.21, 8.17], [9.48, 13.51, 11.76], [12.35, 9.03, 10.6], [1.65, 11.49, 2.28], [11.56, 4.29, 6.49], [5.11, 5.7, 11.92], [12.97, 2.43, 8.29], [8.37, 1.58, 12.33], [8.87, 13.05, 2.63], [2.87, 8.87, 5.59], [10.53, 6.24, 2.93], [10.89, 1.42, 0.48], [7.73, 10.83, 6.4], [3.06, 2.99, 13.82]]}}, "density": {"method": "The volume that VASP's r²SCAN+rVV10 gave after the learned potential's quench.", "known_error": "It was about 4% under the measured density in 32 chalcogenide glasses and films.", "g_per_cm3": 4.3}, "thermal_conductivity": {"method": "Calculated by the harmonic theory of Allen and Feldman, in r²SCAN+rVV10 without spin, by our plane-wave PAW DFT code. That relaxed the cell's atoms again at its volume, to 0.003 eV/Å, and found its force constants by perturbation theory, at 300 eV and Γ. They were interpolated to 4×4×4 wavevectors, with the long-ranged forces of the Born charges. A mode's diffusivity sums its couplings to the others by the heat flux, and we gave that sum's delta function a Gaussian's standard deviation of 0.47 meV, which is four spacings of the lower half of the modes. The modes have Bose–Einstein statistics, and the structure is frozen at every temperature. Anharmonicity, the long free paths of sound waves, any electrons' heat and a film's interfaces are left out.", "known_error": "It usually reads low, and it failed its check on changes. For about 35 chalcogenide glasses and films at room temperature, it gave a median of about 0.75 of the measured value, and 0.6 to 1.15 for eight in ten. Most bulk selenides read about 0.7, as did Ge₂Sb₂Te₅, the best-measured film, while one laboratory's films and two Te-rich glasses mostly read high. It followed the changes among bulk Ge–Ga–Se glasses, but among like tellurides it did worse than assuming none. Other temperatures are unchecked, and many such glasses soften or crystallise below 600 K.", "at_300_k_w_per_m_k": 0.191, "along_x_y_and_z_at_300_k_w_per_m_k": [0.204, 0.212, 0.158], "by_temperature_w_per_m_k": {"100 K": 0.168, "150 K": 0.181, "200 K": 0.187, "250 K": 0.19, "300 K": 0.191, "400 K": 0.193, "500 K": 0.194, "600 K": 0.194}}, "dielectric_response": {"method": "Perturbation theory in r²SCAN+rVV10 by our DFT code, on one shifted k-point, with the ions' part from the harmonic modes at Γ. One soft mode can dominate that part in a cell.", "known_error": "These weren't checked against measurements, and defect levels in a quenched cell's gap can inflate them. In 99 chalcogenide cells the electronic constant was a median 6% above that of a method in VASP, and the static one 9%. In this cell, the program warned that the k-points may be too few for this response.", "electronic_dielectric_constant": 10.3, "static_dielectric_constant": 19.1, "mean_born_charges_e": {"Ge": 1.61, "Se": -1.75, "Si": 2.11}}, "run_times": ["r²SCAN+rVV10 relaxation, perturbation theory with a field and Allen–Feldman sums in our DFT code (100 atoms): 897 s on 16 vCPUs (AMD EPYC)."]}